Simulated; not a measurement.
{"formula": "Bi4Te3S3", "space_group": "R3m", "property": "effective masses", "method": {"name": "r²SCAN+rVV10 without spin–orbit coupling or phonons, as the bare bands' conductivity masses, averaged over each edge's carriers at 300 K", "program": "The DFT code and BoltzTraP2 26.3.1", "known_error": "In our tests on two lead chalcogenides, of whose gaps spin–orbit coupling takes much, masses without it were about four times the measured ones or more."}, "notes": ["A carrier's mass is the harmonic mean over directions.", "The distance to the next band is the least at one k-point, among the states within 0.1 eV of the edge.", "The remaining notes are on the crystal's structure and ground state.", "Without spin–orbit coupling, the gap in r²SCAN+rVV10 of a compound of Pb, Bi or Po can be far wider than the real one, as it is in PbTe and Bi₂Te₃.", "With spin–orbit coupling a gap in r²SCAN+rVV10 is usually too narrow, so it needn't be nearer the real one than the gap without."], "caution": "Some of these results are doubtful; see the notes after them.", "values": {"electron_mass_mₑ": 0.37, "electron_masses_by_direction_mₑ": {"in the ab plane": 0.27, "along c": 1.4}, "electron_density_of_states_mass_mₑ": 0.34, "effective_density_of_conduction_states_at_300_K_per_cm3": 5.1e+18, "conduction_bottom_at": "Γ", "distance_to_the_next_conduction_band_eV": 0.63, "hole_mass_mₑ": 0.9, "hole_masses_by_direction_mₑ": {"in the ab plane": 0.65, "along c": 3.5}, "hole_density_of_states_mass_mₑ": 2.0, "effective_density_of_valence_states_at_300_K_per_cm3": 7.1e+19, "valence_top_at": "Γ", "distance_to_the_next_valence_band_eV": 0.2}, "structure": {"cell": {"a": 4.197, "c": 59.629}, "sites": [["Bi", "3a", 0, 0, 0], ["Bi", "3a", 0, 0, 0.1012], ["Bi", "3a", 0, 0, 0.4937], ["Bi", "3a", 0, 0, 0.6072], ["Te", "3a", 0, 0, 0.1907], ["Te", "3a", 0, 0, 0.4045], ["Te", "3a", 0, 0, 0.9103], ["S", "3a", 0, 0, 0.3038], ["S", "3a", 0, 0, 0.689], ["S", "3a", 0, 0, 0.7979]], "relaxed_in": "r²SCAN+rVV10", "starting_structure": "a calculated one from the Materials Project"}, "ground_state": {"method": "r²SCAN+rVV10", "program": "dft", "energy_above_hull_meV_per_atom": 14, "magnetic_order": "none"}, "notes_on_the_results": {"notes": ["Spin–orbit coupling, which is left out, takes much of HSE06's gap, so the real masses may be far from these, and even several times lighter.", "With spin–orbit coupling HSE06 leaves little or no gap, so the real crystal may be a semimetal without these band edges."]}, "run_times": {"this_property": ["r²SCAN+rVV10 single point with band energies, 2 runs (10 atoms, 100 k-points): 17 s (bands at 1 k-point) and 24 s (bands at 28 k-points) on 4 vCPUs (AMD EPYC).", "r²SCAN+rVV10 single point with band energies, 5 runs (10 atoms, 100 k-points): from 19 s (bands at 118 k-points) to 62 s (bands at 320 k-points) on 16 vCPUs (AMD EPYC), summing to 3.4 min.", "BoltzTraP2, band interpolation and Boltzmann transport (10 atoms, 3 bands, 494 irreducible k-points): 18 s on 4 vCPUs (AMD EPYC).", "Together these used 59 vCPU-minutes."]}}